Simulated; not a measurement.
{"formula": "Eu4OBr6", "space_group": "P6_3mc", "property": "phonon spectrum", "method": {"name": "harmonic phonons by finite displacements in r²SCAN+rVV10", "program": "The DFT code for the forces and phonopy 4.13 for the interpolation, with our own scripts for the force constants and sums", "known_error": "In our tests of r²SCAN on magnetic insulators, mostly with a U, the highest optical frequency at Γ, without any longitudinal shift, was typically 1% from the measured one and at worst 35% (17 crystals), and the entropy, which lacks the spins' part, up to 22% too low (4)."}, "notes": ["The force constants are from frozen waves at 4 distinct wavevectors, on a superlattice that is at least 14 Å across.", "The LO–TO splitting is from Born charges and ε∞ found by perturbation theory with PBEsol+U, on the crystal as relaxed in PBEsol+U, with a U of 8.8 eV on Eu, so the longitudinal modes and the highest frequency are less sure than the rest.", "The optical frequencies at Γ are without the shift of the longitudinal modes.", "The sums over the modes are given whether or not the crystal survives to each temperature, and leave out anharmonicity, thermal expansion and the spins' part.", "An instability between the calculated wavevectors could be missed, as could a weak one to a uniform strain.", "The Debye temperature is that of a Debye spectrum with the same mean frequency, and can lie far from the usual one, which rests on the sound waves.", "The dispersion's lines are in the reciprocal axes of the conventional cell, and run from Γ up to the wave that doubles the primitive cell. A point with * is interpolated, which is least sure for the lowest branches, and can make a real mode imaginary. At ζ = 0 the longitudinal modes have their shift for that direction.", "The remaining notes are on the crystal's structure and ground state.", "r²SCAN can make the volume of a compound of divalent Eu 5% too small.", "r²SCAN puts europium's filled 4f states too high, so the real gap may be much wider than r²SCAN's.", "r²SCAN+rVV10 can choose the wrong magnetic order, or give one to a crystal that really has none."], "structure": {"cell": {"a": 9.734, "c": 7.421}, "sites": [["Eu", "2b", "1/3", "2/3", 0], ["Eu", "6c", 0.2002, 0.7998, 0.4151], ["O", "2b", "1/3", "2/3", 0.3149], ["Br", "6c", 0.1376, 0.8624, 0.028], ["Br", "6c", 0.4668, 0.5332, 0.7102]], "relaxed_in": "r²SCAN+rVV10", "starting_structure": "a measured one from the Crystallography Open Database"}, "values": {"has_imaginary_modes": false, "highest_frequency_cm-1": 380, "optical_frequencies_at_gamma_cm-1": [40, 40, 52, 52, 54, 56, 56, 57, 59, 59, 59, 64, 64, 69, 69, 72, 72, 76, 76, 81, 85, 85, 92, 92, 94, 94, 94, 94, 97, 98, 98, 104, 107, 108, 108, 109, 109, 112, 112, 114, 114, 114, 121, 121, 124, 126, 129, 130, 130, 137, 140, 140, 146, 146, 146, 146, 155, 351, 351, 354, 354, 356, 356], "highest_longitudinal_frequency_at_gamma_cm-1": 380, "frequencies_at_zone_boundary_cm-1": {"M": [24, 27, 32, 36, 46, 47, 47, 51, 53, 56, 58, 59, 62, 66, 66, 69, 70, 70, 71, 74, 77, 78, 79, 84, 86, 88, 92, 94, 94, 96, 96, 97, 100, 102, 103, 105, 107, 107, 107, 109, 112, 113, 114, 116, 118, 120, 121, 125, 125, 127, 127, 130, 138, 141, 142, 143, 144, 146, 156, 159, 350, 350, 350, 357, 361, 375], "A": [29, 29, 29, 29, 46, 46, 46, 46, 55, 55, 58, 58, 60, 60, 60, 60, 69, 69, 69, 69, 74, 74, 84, 84, 87, 87, 90, 90, 90, 90, 102, 102, 102, 102, 104, 104, 109, 109, 109, 109, 114, 114, 114, 114, 124, 124, 124, 124, 128, 128, 134, 134, 141, 141, 141, 141, 142, 142, 154, 154, 354, 354, 354, 354, 365, 365], "L": [35, 35, 36, 36, 42, 42, 43, 43, 54, 54, 56, 56, 65, 65, 65, 65, 76, 76, 77, 77, 78, 78, 80, 80, 81, 81, 93, 93, 94, 94, 95, 95, 101, 101, 106, 106, 107, 107, 112, 112, 113, 113, 117, 117, 121, 121, 123, 123, 125, 125, 129, 129, 133, 133, 141, 141, 144, 144, 161, 161, 351, 351, 354, 354, 368, 368]}, "dispersion_cm-1": {"(ζ, 0, 0)": {"ζ = 0": [0, 0, 0, 40, 40, 52, 53, 54, 56, 56, 57, 59, 59, 59, 64, 65, 69, 69, 72, 73, 76, 76, 81, 85, 85, 92, 92, 93, 94, 94, 94, 97, 98, 104, 107, 107, 107, 108, 109, 110, 112, 112, 115, 115, 121, 121, 124, 126, 129, 130, 130, 131, 137, 140, 140, 146, 146, 146, 154, 155, 351, 351, 354, 356, 356, 380], "ζ = 1/4*": [15, 16, 31, 38, 41, 46, 49, 52, 53, 57, 58, 60, 62, 63, 66, 67, 69, 69, 70, 73, 77, 79, 82, 85, 87, 89, 89, 92, 94, 95, 97, 97, 100, 103, 105, 105, 107, 107, 108, 111, 111, 112, 114, 115, 120, 120, 124, 125, 127, 128, 129, 130, 138, 140, 141, 143, 145, 146, 155, 158, 351, 351, 351, 356, 359, 378], "ζ = 1/2": [24, 27, 32, 36, 46, 47, 47, 51, 53, 56, 58, 59, 62, 66, 66, 69, 70, 70, 71, 74, 77, 78, 79, 84, 86, 88, 92, 94, 94, 96, 96, 97, 100, 102, 103, 105, 107, 107, 107, 109, 112, 113, 114, 116, 118, 120, 121, 125, 125, 127, 127, 130, 138, 141, 142, 143, 144, 146, 156, 159, 350, 350, 350, 357, 361, 375]}, "(ζ, ζ, 0)": {"ζ = 0": [0, 0, 0, 40, 40, 52, 53, 54, 56, 56, 57, 59, 59, 59, 64, 65, 69, 69, 72, 73, 76, 76, 81, 85, 85, 92, 92, 93, 94, 94, 94, 97, 98, 104, 107, 107, 107, 108, 109, 110, 112, 112, 115, 115, 121, 121, 124, 126, 129, 130, 130, 131, 137, 140, 140, 146, 146, 146, 154, 155, 351, 351, 354, 356, 356, 380], "ζ = 1/3*": [29, 29, 36, 39, 39, 42, 50, 50, 51, 59, 61, 61, 63, 65, 66, 66, 68, 68, 74, 77, 77, 78, 80, 80, 89, 89, 91, 91, 96, 97, 97, 100, 100, 102, 102, 102, 105, 108, 108, 112, 112, 112, 113, 116, 120, 120, 121, 123, 123, 125, 125, 130, 141, 141, 141, 144, 145, 145, 158, 158, 349, 350, 350, 360, 360, 373], "ζ = 1/2": [24, 27, 32, 36, 46, 47, 47, 51, 53, 56, 58, 59, 62, 66, 66, 69, 70, 70, 71, 74, 77, 78, 79, 84, 86, 88, 92, 94, 94, 96, 96, 97, 100, 102, 103, 105, 107, 107, 107, 109, 112, 113, 114, 116, 118, 120, 121, 125, 125, 127, 127, 130, 138, 141, 142, 143, 144, 146, 156, 159, 350, 350, 350, 357, 361, 375]}, "(0, 0, ζ)": {"ζ = 0": [0, 0, 0, 40, 40, 52, 52, 54, 56, 56, 57, 59, 59, 59, 64, 64, 69, 69, 72, 72, 76, 76, 85, 85, 85, 92, 92, 93, 94, 94, 94, 97, 98, 98, 104, 107, 107, 109, 109, 112, 112, 115, 115, 115, 121, 121, 121, 124, 129, 130, 130, 137, 140, 140, 144, 146, 146, 146, 149, 155, 351, 354, 354, 356, 356, 380], "ζ = 1/4*": [17, 17, 33, 40, 40, 48, 48, 48, 48, 54, 58, 59, 61, 61, 63, 63, 68, 68, 71, 71, 76, 78, 81, 87, 87, 91, 91, 92, 92, 92, 98, 98, 101, 101, 102, 109, 109, 109, 109, 111, 112, 112, 116, 116, 122, 122, 122, 125, 128, 128, 132, 139, 140, 140, 142, 144, 144, 145, 151, 155, 354, 354, 355, 355, 355, 375], "ζ = 1/2": [29, 29, 29, 29, 46, 46, 46, 46, 55, 55, 58, 58, 60, 60, 60, 60, 69, 69, 69, 69, 74, 74, 84, 84, 87, 87, 90, 90, 90, 90, 102, 102, 102, 102, 104, 104, 109, 109, 109, 109, 114, 114, 114, 114, 124, 124, 124, 124, 128, 128, 134, 134, 141, 141, 141, 141, 142, 142, 154, 154, 354, 354, 354, 354, 365, 365]}}, "density_of_states": {"bin_width_cm-1": 20, "percent_of_modes": [0, 6, 11, 16, 16, 19, 14, 8, 1, 0, 0, 0, 0, 0, 0, 0, 0, 6, 3]}, "mean_frequency_cm-1": 117, "mean_frequency_by_element_cm-1": {"Eu": 86, "O": 347, "Br": 100}, "debye_temperature_of_the_mean_frequency_K": 225, "widest_gap_cm-1": 188, "branch_groups": [{"branches": 60, "range_cm-1": [0, 161], "kinetic_energy_percent": {"Br": 60, "Eu": 40}}, {"branches": 6, "range_cm-1": [349, 380], "kinetic_energy_percent": {"O": 96}}], "zero_point_energy_meV_per_atom": 21.8, "vibrational_free_energy_meV_per_atom": {"50 K": 20, "100 K": 13, "200 K": -16, "298 K": -56, "600 K": -224, "1000 K": -507}, "vibrational_entropy_J_per_K_mol_atoms": {"50 K": 8.3, "100 K": 19.8, "200 K": 34.8, "298 K": 44.2, "600 K": 61.3, "1000 K": 73.9}, "isochoric_heat_capacity_J_per_K_mol_atoms": {"50 K": 13.0, "100 K": 19.7, "200 K": 23.1, "298 K": 24.0, "600 K": 24.7, "1000 K": 24.9}, "isochoric_specific_heat_at_298_K_J_per_g_K": 0.24, "mean_on_site_force_constant_N_per_m": {"Eu": 82, "O": 116, "Br": 52}, "rms_displacement_along_one_axis_at_298_K_Å": {"Eu": 0.12, "O": 0.107, "Br": 0.129}, "rms_displacement_along_one_axis_at_0_K_Å": {"Eu": 0.041, "O": 0.059, "Br": 0.05}, "rms_displacement_by_axis_at_298_K_Å": {"Eu": {"c": 0.12, "perpendicular to c": 0.12}, "O": {"c": 0.112, "perpendicular to c": 0.104}, "Br": {"c": 0.133, "perpendicular to c": 0.127}}}, "ground_state": {"method": "r²SCAN+rVV10", "program": "dft", "energy_above_hull_meV_per_atom": 0, "magnetic_order": "ferromagnetic"}, "notes_on_the_results": {"notes": ["The zone's boundary is listed only where a wave doubles the cell. The softest mode there has 56% of its kinetic energy on Eu and 42% on Br, and moves the atoms mostly along c.", "The forces are those of its calculated ferromagnetic order at 0 K."]}, "run_times": {"this_property": ["r²SCAN+rVV10 single point, 63 runs (spin-polarised): from 47 s (22 atoms, 72 k-points) to 6.2 min (44 atoms, 36 k-points) on 16 vCPUs, summing to 2.9 h.", "PBEsol+U single point, 2 runs (22 atoms, spin-polarised): 42 s (3×3×3 k-mesh) and 59 s (80 k-points) on 4 vCPUs (AMD EPYC).", "PBEsol+U relaxation (22 atoms, 3×3×3 k-mesh, spin-polarised, 4 steps): 22 s on 16 vCPUs (AMD EPYC).", "PBEsol+U single point with band energies, 2 runs (22 atoms, 80 k-points, spin-polarised): 53 s (bands at 40 k-points) and 60 s (bands at 26 k-points) on 16 vCPUs (AMD EPYC).", "PBEsol+U DFPT permittivity and Born charges with their ground state (22 atoms, 3×3×3 k-mesh, further k-points of its own for the field's response, spin-polarised): 69 s on 16 vCPUs (AMD EPYC).", "phonopy, phonon spectrum and thermal properties from given force constants (22 atoms): 3 s on 4 vCPUs (AMD EPYC).", "phonopy, phonon density of states from given force constants (22 atoms): 2 s on 4 vCPUs (AMD EPYC).", "phonopy, phonon dispersion from given force constants (22 atoms): 1 s on 4 vCPUs (AMD EPYC).", "Together these used 47 vCPU-hours."]}}